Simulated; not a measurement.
{"formula": "KRhHfS3", "space_group": "P2_1/m", "property": "plasma frequency and Fermi velocity", "method": {"name": "r²SCAN", "program": "The DFT code and BoltzTraP2 26.3.1", "known_error": "In our tests on 28 metals, its plasma frequencies missed the measured ones by 13% in the median and were mostly too high, most of all in the magnets Fe and FeSn, at 1.7 and 2.6 times the measured."}, "notes": ["BoltzTraP2 interpolated the bands from 584 irreducible k-points. The sums over the Fermi surface are at 300 K, without spin–orbit coupling. The plasma frequency is Drude's, unscreened. All electrons are taken to have one mean free path λ, which isn't calculated. Correlations that make electrons heavier are left out."], "caution": "Some of these results are doubtful; see the notes after them.", "values": {"plasma_frequency_eV": 1.92, "rms_fermi_velocity_1e5_m_per_s": 3.36, "resistivity_times_mean_free_path_1e-16_ohm_m2": 46.1, "lowest_plasma_frequency_eV": 0.24, "highest_plasma_frequency_eV": 3.27, "resistivity_times_mean_free_path_along_best_axis_1e-16_ohm_m2": 16.2, "resistivity_times_mean_free_path_along_worst_axis_1e-16_ohm_m2": null}, "structure": {"cell": {"a": 8.465, "b": 3.672, "c": 9.197, "beta": 109.97}, "sites": [["K", "2e", 0.2149, 0.25, 0.2454], ["Rh", "2e", 0.0958, 0.25, 0.5921], ["Hf", "2e", 0.6807, 0.25, 0.1628], ["S", "2e", 0.122, 0.25, 0.8615], ["S", "2e", 0.5415, 0.25, 0.8584], ["S", "2e", 0.7599, 0.25, 0.4507]], "relaxed_in": "r²SCAN", "starting_structure": "a calculated one from the Alexandria database"}, "ground_state": {"method": "r²SCAN", "program": "dft", "energy_above_hull_meV_per_atom": 54, "magnetic_order": "none"}, "notes_on_the_results": {"notes": ["The plasma frequency is 3.27 eV along b, 0.57 at 6° from [101] and 0.24 at 11° from [10−1], with a root mean square of 1.92. On their own k-mesh, these sums have 0.28 states per eV and atom at the Fermi level.", "The resistivity times λ is 16.2 × 10⁻¹⁶ Ω m² along b, 370 at 6° from [101] and 2100 at 11° from [10−1], with a harmonic mean of 46.1. A product of over 999 isn't given as a value, since it is only rough, and the k-mesh's noise can make it far too low.", "Its free electrons move almost only along one direction. Such a metal often opens a gap by a Peierls distortion, which needs a larger cell or less symmetry than the relaxation allows."]}, "run_times": {"this_property": ["r²SCAN single point with band energies, 5 runs (12 atoms, 168 k-points): from 19 s (bands at 215 k-points) to 30 s (bands at 584 k-points) on 16 vCPUs (Intel Xeon), summing to 1.9 min.", "BoltzTraP2, band interpolation and Boltzmann transport, 3 runs (12 atoms, 4 bands): from 3 s (84 irreducible k-points) to 5 s (584 irreducible k-points) on 4 vCPUs (AMD EPYC), summing to 11 s.", "Together these used 32 vCPU-minutes."]}}